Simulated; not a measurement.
{"formula": "Zr2IrGe2", "space_group": "C2/m", "property": "Mössbauer parameters", "of": {"nucleus": "193Ir"}, "method": {"name": "r²SCAN", "program": "dft", "known_error": "These runs use's own PAW data, which differ from the ground state's."}, "notes": ["Spin–orbit coupling is left out, which can move the gradients at and beside Ir. In our tests it moved some heavy elements' by next to nothing, and Bi's in Bi₂Se₃ by over half."], "values": {"sites": {"Ir": {"isomer_shift_mm_per_s": 0.69, "quadrupole_splitting_mm_per_s": 2.28, "Vzz_1e21_V_per_m2": 13.8, "asymmetry": 0.67, "Vzz_axis": "at 67° to its shortest bond (to Ge)"}}}, "structure": {"cell": {"a": 10.051, "b": 4.06, "c": 9.893, "beta": 116.61}, "sites": [["Zr", "4i", 0.0052, 0, 0.1764], ["Zr", "4i", 0.1843, 0, 0.6132], ["Ir", "4i", 0.2831, 0, 0.1718], ["Ge", "4i", 0.3555, 0, 0.952], ["Ge", "4i", 0.4611, 0, 0.614]], "relaxed_in": "r²SCAN", "starting_structure": "a calculated one from the Alexandria database"}, "ground_state": {"method": "r²SCAN", "program": "dft", "energy_above_hull_meV_per_atom": 45, "magnetic_order": "none"}, "notes_on_the_results": {"notes": ["The parameters are for atoms at rest. Velocities are for the γ ray of 73 keV. The splitting has the sign of eQVzz, for the ground level's tabulated quadrupole moment Q of +751 mb (Stone, IAEA, INDC(NDS)-0833, 2021).", "By Löwdin's projections in the DFT code, Ir's d orbitals hold 8.04 electrons, and dxy + dx²−y² − (dxz + dyz)/2 − dz² is +0.01, with z along the axis of Vzz. These counts move charge from anions to cations, so they compare only between sites with like neighbours, and to about 0.03 electron. A positive imbalance makes Vzz more positive, but uneven p orbitals, which aren't counted, often outweigh it.", "The isomer shift is against Ir metal, from the density at the nucleus by a straight line that is fitted to the measured shifts of 7 sites. So few sites make the known error itself unsure, and five of them are complex ions, which we calculated in salts of our own choice."]}, "run_times": {"this_property": ["r²SCAN single point with electric field gradients (10 atoms, 2,240 k-points): 51 s on 16 vCPUs (Intel Xeon).", "r²SCAN single point with electric field gradients on a coarser k-mesh as a check (10 atoms, 1,024 k-points): 85 s on 4 vCPUs (Intel Xeon).", "r²SCAN single point (10 atoms, 540 k-points): 19 s on 16 vCPUs (AMD EPYC).", "Together these used 24 vCPU-minutes."]}}